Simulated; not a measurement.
{"formula": "MgCoSi2O6", "space_group": "C2/c", "property": "electric field gradients and quadrupole couplings", "method": {"name": "r²SCAN+U (U = 2.3 eV on Co)", "program": "dft", "known_error": "In our tests on 74 crystals, none a known magnet or with a U, 83 quadrupole couplings lay typically 10% from the measured ones, but small ones can be far off, and in four salts with nearly degenerate d orbitals Fe's Mössbauer splittings were mostly 1.6 to 3 times too large."}, "notes": ["The gradients are for atoms at rest. Vzz is the tensor's principal value of largest size. A coupling is the size of eQVzz/h, for the isotope's tabulated quadrupole moment Q (Stone, IAEA, INDC(NDS)-0833, 2021). A site's number counts its element's sites in the structure's order.", "The gradients are those of the magnetic state, whose order, uneven filling of the orbitals or slight distortion can give a site a gradient or an asymmetry that the structure's symmetry forbids. Where it makes a site's atoms differ, the largest is given. An NQR line leaves out the hyperfine field of that order, which would split it.", "The remaining notes are on the crystal's structure and ground state.", "In our tests on oxides, the gap in r²SCAN with a U missed measured ones by 0.5 eV on average, and was about as often too wide as too narrow.", "r²SCAN+U can choose the wrong magnetic order, or give one to a crystal that really has none."], "caution": "Some of these results are doubtful; see the notes after them.", "values": {"sites": {"Mg": {"Vzz_1e21_V_per_m2": -2.81, "asymmetry": 0.11, "isotope": "25Mg", "quadrupole_coupling_size_MHz": 13.5, "highest_NQR_line_MHz": 4.04}, "Co": {"Vzz_1e21_V_per_m2": 11.0, "asymmetry": 0.18, "Vzz_axis": "along a", "isotope": "59Co", "quadrupole_coupling_size_MHz": 111, "highest_NQR_line_MHz": 23.8}, "Si": {"Vzz_1e21_V_per_m2": -4.09, "asymmetry": 0.37}, "O1": {"Vzz_1e21_V_per_m2": 5.56, "asymmetry": 0.33, "isotope": "17O", "quadrupole_coupling_size_MHz": 3.44, "highest_NQR_line_MHz": 1.01}, "O2": {"Vzz_1e21_V_per_m2": 6.1, "asymmetry": 0.68, "isotope": "17O", "quadrupole_coupling_size_MHz": 3.77, "highest_NQR_line_MHz": 1.05}, "O3": {"Vzz_1e21_V_per_m2": 7.78, "asymmetry": 0.97, "isotope": "17O", "quadrupole_coupling_size_MHz": 4.82, "highest_NQR_line_MHz": 1.28}}}, "structure": {"cell": {"a": 9.428, "b": 8.888, "c": 4.994, "beta": 102.04}, "sites": [["Mg", "4e", 0, 0.2693, 0.25], ["Co", "4e", 0, 0.9043, 0.25], ["Si", "8f", 0.2005, 0.4102, 0.7859], ["O", "8f", 0.1238, 0.0942, 0.1455], ["O", "8f", 0.1199, 0.2685, 0.6301], ["O", "8f", 0.1475, 0.4416, 1.0809]], "relaxed_in": "r²SCAN+U (U = 2.3 eV on Co)", "starting_structure": "a calculated one from the Materials Project"}, "ground_state": {"method": "r²SCAN+U", "program": "dft", "energy_above_hull_meV_per_atom": 20, "magnetic_order": "antiferromagnetic"}, "notes_on_the_results": {"notes": ["By Löwdin's projections, Co's d orbitals hold 7.23 electrons, and dxy + dx²−y² − (dxz + dyz)/2 − dz² is +0.37, with z along the axis of Vzz. These counts move charge from anions to cations, so they compare only between sites with like neighbours, and to about 0.03 electron. A positive imbalance makes Vzz more positive, but uneven p orbitals, which aren't counted, often outweigh it.", "Where the asymmetry is near 1, Vzz's sign and axis say little.", "The remaining notes are on the crystal's structure and ground state.", "The crystal's relaxation moved far from the starting structure.", "The crystal lies 20 meV per atom above another structure of this formula, one from the Materials Project in space group Pbca.", "The electrons with a U may settle in several states, and this is the lowest that a search found in this cell."]}, "run_times": {"this_property": ["r²SCAN+U single point with electric field gradients (40 atoms, 96 k-points, spin-polarised): 42 s on 16 vCPUs (AMD EPYC).", "r²SCAN+U single point (40 atoms, 96 k-points, spin-polarised): 42 s on 16 vCPUs (AMD EPYC).", "Together these used 22 vCPU-minutes."]}}